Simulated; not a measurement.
{"formula": "SrNb(BO3)2", "space_group": "P-1", "property": "magnetic ground state among collinear orders", "method": {"name": "r²SCAN", "program": "dft", "known_error": "On insulators without a U in our tests, it told rightly whether a magnet has a net moment or is an antiferromagnet in 124 of 135, missed measured ordered moments by 0.4 μB on average, and gave an order to 9 of 22 that really have none. Its competing phases and elements may have used any of our builds. Put on one zero, their energies agreed within 0.13 meV per atom in nine of ten, but about one magnetic run in fifty ended in another state."}, "notes": ["The moments are spins alone, and a site's is that within a sphere whose radius is about 0.4 of its atom's shortest bond. That holds only a third to three quarters of a 4d or 5d ion's spin."], "caution": "Some of these results are doubtful; see the notes after them.", "values": {"magnetic_order": "ferromagnetic", "kind_of_order_is_decided_in_this_method": false, "net_moment_μB_per_formula_unit": 1.0, "magnetisation_T": 0.097, "site_moments_μB": {"Nb": 0.48}, "list_of_orders": [{"order": "spins opposed in none of the Nb–Nb pairs at 4.94 Å, none at 4.98 Å and all at 6.17 Å", "energy_meV_per_magnetic_atom": -0.1}, {"order": "spins opposed in none of the Nb–Nb pairs at 4.94 Å, none at 4.98 Å and half at 6.17 Å", "energy_meV_per_magnetic_atom": 0.0}, {"order": "parallel spins", "energy_meV_per_magnetic_atom": 0}, {"order": "spins opposed in all of the Nb–Nb pairs at 4.94 Å, all at 4.98 Å and none at 6.17 Å", "energy_meV_per_magnetic_atom": 1.1}]}, "structure": {"cell": {"a": 4.942, "b": 4.985, "c": 6.171, "alpha": 66.95, "beta": 89.84, "gamma": 61.45}, "sites": [["Sr", "1a", 0, 0, 0], ["Nb", "1f", 0.5, 0, 0.5], ["B", "2i", 0.2344, 0.52, 0.7147], ["O", "2i", 0.0612, 0.4288, 0.2798], ["O", "2i", 0.296, 0.7664, 0.711], ["O", "2i", 0.4812, 0.2206, 0.7287]], "relaxed_in": "r²SCAN", "starting_structure": "a calculated one from the Alexandria database"}, "ground_state": {"method": "r²SCAN", "program": "dft", "energy_above_hull_meV_per_atom": 71}, "notes_on_the_results": {"notes": ["By their coarse meshes of k-points, the list's energies can be several meV off.", "The magnetic order is undecided, since the lowest states are too close to rank with confidence. One of them has opposed spins and no net moment, and the values are for another.", "No state is clearly lower than this one, of those found from ten collinear starts. The list's distances and energies, per Nb, are from rougher runs with fewer k-points, on the structure relaxed from parallel spins. With the full k-points, and relaxed only where that promised a gain, the best other state lies 0.1 meV per Nb lower. That is so slight that parallel spins are shown by convention. The gap depends on the order: in r²SCAN and on the same k-points, another state, with opposed spins and no net moment, has a gap that is 0.07 eV wider. In the rougher runs, an opposed order at +1.3 meV per Nb has a gap in r²SCAN that is 0.22 eV wider than parallel spins'. The list leaves out further states, from +1.2 up.", "Without a U, the gap in r²SCAN of a compound with moments on an open d shell can be several times too narrow."]}}